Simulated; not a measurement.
{"step": "Ru(dmpd)* → Ru(CH3C(CH2)CC(CH2)CH3)* + H*", "abbreviations": {"dmpd": "2,4-dimethylpentadienyl, C7H11"}, "face": "Ru(10-11)", "about": "Part of a network of reactions for the thermal atomic layer deposition of Ru on itself. The slab was cut from the crystal at rev-vdW-DF2's lattice (a = 2.711, c = 4.276 Å), and is 6.5 Å thick, with its lowest 50% of atoms held. In rev-vdW-DF2 its surface energy is 10% above that of the lowest face that was tried, (0001). In rev-vdW-DF2's tests of this slab with Cl, CO and an adatom, a finer k-mesh than the energies' moved an energy of adsorption by up to 0.02 eV (1.0%), a wider cell (where the site was the same) by 0.008 eV (0.4%), and more held layers by 0.09 eV (4.8%), where the percentages are of those energies' mean size.", "method": "Plane-wave PAW DFT in our DFT code. rev-vdW-DF2 made the structures and vibrations, from starts that learned potentials proposed, and r²SCAN+rVV10, optB88-vdW and RPBE are single points on those structures. optB88-vdW is close kin to rev-vdW-DF2, so their agreement shows little, and RPBE has no dispersion, so it binds large fragments too weakly. A star marks what is adsorbed. Each fragment is alone in its cell on a clean face, where a film that grows is crowded and rough. Energies are electronic, with no zero-point energy unless they say so. The slab is Ru56, with its lowest 28 atoms held, in a cell of 0.93 nm² by 25 Å, with a dipole correction. Its k-mesh is 2×2 shifted for structures and 3×3 for energies, which are extrapolated from a Gaussian smearing of 0.2 eV. Each energy had a search for lower electronic states. rev-vdW-DF2's also tested for a magnet, and the other methods have spin only where it found one. Wavenumbers are with the slab held still, so by the reduced mass the stretch of a bond to one of its atoms is too low, by up to about half where that atom is much the lighter. Reactants and products are each at their lowest found, and apart, from runs that aren't among those timed here. Atoms count as bonded within 1.22 times the sum of their covalent radii plus 0.1 Å, and hollows of different stacking aren't told apart.", "search": "The learned potential PET-MAD began 18 scans and 40 guesses with the bonds half made, and refined the lowest, which it also tried at 24 other places. Another learned potential climbed from 32 copies of the lowest tops. DFT tried 4 of the lowest paths, and a lower one may exist. Moves between sites and conformers are taken to be faster than the step. One calculator jumped between all these structures, which is the likely cause of any warning on its trajectory's energy.", "known_errors": ["Against 15 barriers of small molecules on Ru, Rh, Ir and NiAl, derived from measurements (three are those of functionals that match molecular beams, one of them RPBE), the mean absolute error was 0.41 eV (46% of the mean size) in rev-vdW-DF2, 0.50 (55%) in r²SCAN+rVV10, 0.35 (39%) in optB88-vdW and 0.16 (18%) in RPBE. On average rev-vdW-DF2 put the 7 from the gas 0.56 eV (77%) too low, the 5 splittings on the surface 0.29 eV (31%) too low and the 3 recombinations 0.28 eV (22%) too high. In rev-vdW-DF2, 29 differences between them of over 0.2 eV (0.87 on average) were 58% off, and 86% had the right sign. So rev-vdW-DF2 missed our pass mark (0.2 eV and 25%, with differences under 50% off and 85% right in sign). RPBE met it. Trends between faces are barely tested. No measured case had a halogen, a precursor or a large ligand, or was on Mo or a silicide.", "In all 26 whole reactions that were checked against tabulated enthalpies (of metal halides, carbonyls and RuO₄), all four methods put the way from the gaseous precursor to the film too far uphill, by a mean 1.6 to 1.9 eV a molecule (47% to 57% of the mean size). Their spread doesn't show this error, and how it's shared among the steps is unknown.", "A random 162 steps were searched again on PET-MAD alone, about three times as hard and from another seed. In rev-vdW-DF2 its top was over 0.1 eV lower (about 14% of a typical barrier) in 24, and that much higher in 11. Only 10 of the lower ones were converged saddles that lead to the products, and those were at most 0.5 eV lower.", "As a test of the program alone, VASP made r²SCAN+rVV10 single points on the same structures for 1099 steps of smaller fragments without spin. Its barriers differed from our DFT code's by a mean 0.004 eV (0.6% of their mean size), and by at most 0.03."], "outcome": "The top is a saddle that was converged on DFT's forces, with a negative curvature along its mode. DFT relaxations from its two sides gave the structures before and after it. Those could stop at 0.05 eV/Å, so either may be a shelf and no true minimum.", "top_above_the_reactants_eV": {"rev-vdW-DF2": 0.8, "r²SCAN+rVV10": 0.88, "optB88-vdW": 0.9, "RPBE": 0.9, "range": "0.10 eV, 11% of their mean size (0.10 eV without RPBE)"}, "reaction_energy_eV": {"rev-vdW-DF2": -0.23, "r²SCAN+rVV10": -0.27, "optB88-vdW": -0.03, "RPBE": 0.11, "range": "0.38 eV, 238% of their mean size (0.24 eV without RPBE)", "signs": "differ, but only by RPBE's"}, "rates": {"about": "By transition-state theory, at kT/h over the highest in free energy of the top and the two sides, with no tunnelling, diffusion or count of equivalent paths. Where two fragments meet, a constant is per site, and is to be multiplied by both coverages. The adsorbate's atoms vibrate harmonically on a rigid slab, with imaginary modes and those under 50 cm⁻¹ raised to that, which understates the entropy of what is loosely bound.", "°C": [200, 300, 400], "forward": {"rev-vdW-DF2_zero_point_change_to_the_top_eV": -0.19, "rev-vdW-DF2_prefactor_over_the_top_at_300_°C_per_s": "8.8e+12", "log10_rate_constant_per_s": {"rev-vdW-DF2": [6.4, 7.6, 8.5], "r²SCAN+rVV10": [5.5, 6.8, 7.8], "optB88-vdW": [5.2, 6.7, 7.7], "RPBE": [5.3, 6.7, 7.7], "range": [1.2, 0.9, 0.8], "range_without_RPBE": [1.2, 0.9, 0.8]}}, "backward": {"rev-vdW-DF2_zero_point_change_to_the_top_eV": 0.01, "rev-vdW-DF2_prefactor_over_the_top_at_300_°C_per_s": "1.7e+13", "log10_rate_constant_per_s": {"rev-vdW-DF2": [2.2, 4.2, 5.6], "r²SCAN+rVV10": [0.8, 3.1, 4.6], "optB88-vdW": [3.2, 5.0, 6.3], "RPBE": [4.6, 6.2, 7.3], "range": [3.8, 3.1, 2.7], "range_without_RPBE": [2.4, 1.9, 1.7]}}}, "in_rev-vdW-DF2": {"apart": {"Ru(dmpd)*": "Ru to 5 Ru; C to 2 Ru; H to 1 Ru; C to 1 Ru (×3)", "Ru(CH3C(CH2)CC(CH2)CH3)*": "Ru to 4 Ru; C to 1 Ru (×3); C to 3 Ru; C to 2 Ru; H to 1 Ru", "H*": "H to 3 Ru"}, "along_the_path": {"before": {"eV_against_the_top_on_the_structures_mesh": -0.42, "parting_C10–H11_Å": 1.15, "bonded": "Ru to 4 Ru; C to 2 Ru; H to 1 Ru; C to 1 Ru (×2)"}, "top": {"eV_against_the_top_on_the_structures_mesh": 0.0, "parting_C10–H11_Å": 1.69, "bonded": "Ru to 4 Ru; C to 2 Ru (×2); H to 1 Ru (×2); C to 1 Ru"}, "after": {"eV_against_the_top_on_the_structures_mesh": -0.61, "parting_C10–H11_Å": 2.99, "bonded": "Ru to 4 Ru; C to 2 Ru (×2); H to 1 Ru; C to 1 Ru; H to 2 Ru"}}, "at_the_top": {"bonds_to_the_slab_Å": {"Ru1–Ru(s)": [2.48, 2.51, 2.54, 2.58], "C2–Ru(s)": [2.19, 2.35], "H4–Ru(s)": [1.97], "C5–Ru(s)": [2.12], "C10–Ru(s)": [2.11, 2.29], "H11–Ru(s)": [1.66]}, "own_bonds_Å": {"C2–H4": 1.15, "C2–C5": 1.46, "C5–C6": 1.51, "C5–C10": 1.49, "Ru1–C12": 2.27, "C10–C12": 1.5, "Ru1–C13": 2.14, "C12–C13": 1.43, "C12–C16": 1.51}, "bader_charge_e": -0.55, "bader_charges_e": {"Ru1": 0.14, "C2": -0.23, "C5": -0.08, "C6": 0.02, "C10": -0.23, "C12": -0.07, "C13": -0.19, "C16": 0.03}, "work_function_eV": {"clean": 5.2, "with_it": 4.07}, "d_band_centre_of_the_bonded_atoms_when_clean_eV": -1.38, "largest_move_of_a_slab_atom_Å": 0.14, "wavenumbers_cm-1": "809i 91 109 114 144 156 172 176 190 211 217 229 280 319 367 396 425 459 491 520 571 600 640 715 774 832 842 917 927 950 970 983 1002 1093 1167 1211 1236 1254 1329 1342 1353 1368 1397 1416 1417 1427 1823 2454 2782 2893 2919 2956 2994 3007 3007 3044 3072", "structure_Å": "Ru1 0.00 0.00 1.54; C2 3.72 1.44 1.84; H3 4.67 1.46 2.38; H4 3.24 0.40 1.92; C5 2.83 2.57 2.03; C6 3.17 3.60 3.08; H7 2.74 3.30 4.06; H8 2.75 4.59 2.82; H9 4.26 3.71 3.21; C10 1.42 2.49 1.55; H11 1.00 4.13 1.49; C12 0.37 2.01 2.52; C13 0.66 0.89 3.37; H14 1.69 0.51 3.46; H15 0.03 0.73 4.25; C16 -0.75 2.92 2.96; H17 -1.22 3.48 2.13; H18 -1.55 2.37 3.47; H19 -0.34 3.68 3.65; Ru(s) 1.27 1.37 -0.23; Ru(s) 1.24 -1.36 -0.22; Ru(s) -1.39 1.38 0.03; Ru(s) -1.40 -1.48 0.07; Ru(s) 3.59 2.71 0.07; Ru(s) 3.52 -0.06 0.04; Ru(s) 1.25 4.00 -0.15"}}, "run_times": ["a search for a fragment's poses with the learned potential PET-MAD (75 atoms): 625 s on 16 vCPUs (Intel Xeon).", "a search for a step's saddles with the learned potential PET-MAD (75 atoms): 886 s on 16 vCPUs (AMD EPYC).", "rev-vdW-DF2 search for a saddle and its ends in our DFT code, with the learned potential PET-MAD choosing the steps, 2 runs (75 atoms): 407 to 1,089 s each on 16 vCPUs (AMD EPYC).", "rev-vdW-DF2 relaxation of a slab in our DFT code (56 atoms): 27 s on 16 vCPUs (AMD EPYC).", "rev-vdW-DF2 single point on a slab in our DFT code, with a search for lower electronic states, 3 runs (56 to 75 atoms): 19 to 386 s each on 16 vCPUs (AMD EPYC).", "r²SCAN+rVV10 single point on a slab in our DFT code, with a search for lower electronic states, 2 runs (56 to 75 atoms): 107 to 198 s each on 16 vCPUs (AMD EPYC).", "optB88-vdW single point on a slab in our DFT code, with a search for lower electronic states, 2 runs (56 to 75 atoms): 68 to 96 s each on 16 vCPUs (Intel Xeon).", "RPBE single point on a slab in our DFT code, with a search for lower electronic states, 2 runs (56 to 75 atoms): 29 to 35 s each on 16 vCPUs (AMD EPYC).", "searches for saddles and their ends with a learned potential, and not DFT (75 atoms): 15 s on one shared H100.", "rev-vdW-DF2 force constants of an adsorbate by finite differences in our DFT code, 4 runs (75 atoms): 328 to 1,050 s each on 16 vCPUs (AMD EPYC, Intel Xeon)."]}